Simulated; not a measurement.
{"formula": "Ca2PdPtGe4", "space_group": "Amm2", "property": "orbital make-up of the electronic states", "method": {"name": "r²SCAN, with Löwdin's projections of the states", "program": "our DFT code", "known_error": "In our tests on 61 crystals, our DFT code and VASP agreed within 0.05 eV on a centre and 1 point on a share nine times in ten, but another choice of orbitals often changes a share by 10 to 60% of itself, and typically moves a centre by 0.1 eV, or by 0.3 for an early metal's d and 0.7 for a metal's p."}, "notes": ["Our DFT code projects the states on free atoms' orbitals, made orthogonal by Löwdin's method, and our own script averages over energy, so counts and shares are approximate.", "A shell's centre is the mean energy of the middle 80% of its filled states, over all its element's atoms, and its marks are the means around their 10% and 90% points. Its count includes its share of the bonds, so a formally empty shell has one too.", "Energies are from the Fermi level, and states are counted down to −12 eV, or −17 for Ge 4s and Ge 4p. A shell may have gaps between its marks, so its centre is a mean and needn't be a level. Weight in a distant band can pull a mark far out, and the centre too.", "Densities of states are of both spins, and are converged to about 5%, except beside narrow peaks and in dips. Those at the Fermi level are averaged over about 0.1 eV, so beside a steep edge they take in its tail.", "The rest of the states lies in shells that aren't named, such as most elements' outer s, or in no orbital, as between the atoms. Most metals' empty p shells aren't projected on, so their neighbours' counts and shares take in part of that weight.", "The empty d shell of Ca is projected on for the shares, and not for the counts.", "The d shell of Ca is wide enough to take in part of the neighbours' states, so its weight at the Fermi level can be too high.", "These states are calculated without spin–orbit coupling, which would split Pt 5d."], "values": {"filled_shells": {"Pd 4d": {"electrons_per_atom": 9.3, "centre_eV": -3.75, "lower_mark_eV": -5.3, "upper_mark_eV": -2.1}, "Pt 5d": {"electrons_per_atom": 9.0, "centre_eV": -3.91, "lower_mark_eV": -5.7, "upper_mark_eV": -2.0}, "Ge 4s": {"electrons_per_atom": 1.6, "centre_eV": -8.52, "lower_mark_eV": -11.0, "upper_mark_eV": -2.4}, "Ge 4p": {"electrons_per_atom": 3.0, "centre_eV": -3.3, "lower_mark_eV": -7.0, "upper_mark_eV": -0.7}}, "states_at_the_fermi_level_per_eV_per_atom": 0.29, "mean_states_per_eV_per_atom_in_ranges_from_the_fermi_level": {"−1.5 to 0 eV": 0.39, "−0.3 to 0 eV": 0.34, "0 to 0.3 eV": 0.28, "0 to 1.5 eV": 0.31}, "shares_at_the_fermi_level_percent": {"Ge 4p": 50, "Ca 3d": 18, "Ge 4s": 10, "Pd 4d": 8, "Pt 5d": 8, "the rest": 7}, "states_at_the_fermi_level_per_eV_per_atom_of_its_element": {"Ca 3d": 0.21, "Pd 4d": 0.18, "Pt 5d": 0.18, "Ge 4s": 0.059, "Ge 4p": 0.29}}, "structure": {"cell": {"a": 6.738, "b": 4.275, "c": 10.714}, "sites": [["Ca", "2a", 0, 0, 0], ["Ca", "2b", 0.5, 0, 0.1586], ["Pd", "2a", 0, 0, 0.2762], ["Pt", "2b", 0.5, 0, 0.8826], ["Ge", "4c", 0.1985, 0, 0.7169], ["Ge", "4c", 0.3001, 0, 0.4384]], "relaxed_in": "r²SCAN", "starting_structure": "a calculated one from the Open Quantum Materials Database"}, "ground_state": {"method": "r²SCAN", "program": "our DFT code", "energy_above_hull_meV_per_atom": 65, "magnetic_order": "none"}, "notes_on_the_results": {"notes": ["Within 1.5 eV of the Fermi level the density of states, per eV and atom and averaged over about 0.1 eV, is highest (0.50) at the lower end of that range. Within 1.5 eV of the Fermi level it is lowest (0.24) at +0.65 eV."]}, "run_times": {"this_property": ["Our DFT code, r²SCAN single point with density of states, 2 runs (8 atoms, 486 k-points, 2,890-point k-mesh for the density of states): 52 to 56 s each on 16 vCPUs (AMD EPYC).", "Of these, the runs added for the analysis of the shells (methods run: r²SCAN) used 15 vCPU-minutes.", "Of these, the runs added for the analysis of the Fermi level (methods run: r²SCAN) used 14 vCPU-minutes.", "A calculation may also rest on runs that weren't added for it."]}}